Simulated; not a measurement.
{"formula": "BiInSe3", "space_group": "R3m", "property": "band gap under pressure", "method": {"name": "r²SCAN+rVV10, from cells of slightly less and more volume with the shape and atoms relaxed, at 0 K", "program": "dft", "known_error": "In our tests of r²SCAN on nine mostly stiff crystals without moments, the gap's dE/d ln V was on average 1.0 eV from the measured one and its dE/dP 7 meV per GPa, though a soft crystal's error per GPa can be many times that."}, "notes": ["Its molecules, chains or layers are only weakly bound to one another, so the modulus, and any slope per GPa, is rough.", "The remaining notes are on the crystal's structure and ground state.", "The ground state's two gaps alone don't show whether spin–orbit coupling has inverted the bands.", "Without spin–orbit coupling, the gap in r²SCAN+rVV10 of a compound of Pb, Bi or Po can be far wider than the real one, as it is in PbTe and Bi₂Te₃.", "With spin–orbit coupling a gap in r²SCAN+rVV10 is usually too narrow, unless the bands are inverted, so it needn't be nearer the real one than the gap without."], "caution": "Some of these results are doubtful; see the notes after them.", "values": {"gap_slope_with_pressure_meV_per_GPa": -78.2, "gap_slope_with_log_volume_eV": 2.44, "least_direct_gap_slope_with_log_volume_eV": 2.61, "hydrostatic_bulk_modulus_GPa": 31.2}, "structure": {"cell": {"a": 4.046, "c": 28.747}, "sites": [["Bi", "3a", 0, 0, 0], ["In", "3a", 0, 0, 0.2021], ["Se", "3a", 0, 0, 0.3886], ["Se", "3a", 0, 0, 0.5968], ["Se", "3a", 0, 0, 0.8233]], "relaxed_in": "r²SCAN+rVV10", "starting_structure": "a calculated one from the Materials Project"}, "ground_state": {"method": "r²SCAN+rVV10", "program": "dft", "energy_above_hull_meV_per_atom": 4, "band_gap_eV": 1.03, "band_gap_with_spin_orbit_eV": 0.52, "magnetic_order": "none"}, "notes_on_the_results": {"notes": ["With 2% less and more volume (steps of 0.02 in ln V), and the shape and atoms relaxed, the pressure changes by +0.69 and −0.55 GPa, which is a bulk modulus of 31.2 GPa. Each 1% of volume changes a by 0.15% and c by 0.70%.", "The r²SCAN+rVV10 gap changes by −50 meV when squeezed and by +47 meV when stretched, so dE/d ln V is 2.44 eV and dE/dP is −78.2 meV per GPa.", "The least direct gap changes by −53 meV when squeezed and by +51 meV when stretched, so its dE/d ln V is 2.61 eV and its dE/dP is −83.9 meV per GPa.", "Spin–orbit coupling may invert the bands, and these values, which leave it out, could then be far off."]}, "run_times": {"this_property": ["r²SCAN+rVV10 relaxation in a fixed cell, 7 runs (5 atoms, 392 k-points): from 6 s (1 step) to 48 s (5 steps) on 16 vCPUs (AMD EPYC), summing to 2.8 min.", "r²SCAN+rVV10 single point with band energies, 3 runs (5 atoms, 100 k-points): from 8 s (bands at 42 k-points) to 14 s (bands at 31 k-points) on 4 vCPUs (AMD EPYC), summing to 32 s.", "Together these used 47 vCPU-minutes."]}}